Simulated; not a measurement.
{"formula": "Co3Sn2Se2", "space_group": "R-3m", "property": "Bader charges", "method": {"name": "r²SCAN, with Bader's analysis of the density", "program": "our DFT code", "known_error": "In our tests on over 100 crystals, our DFT code's and VASP's mean charges of an element differed by 0.01 e in the median, and by about 0.3 e at most, in perchlorates, where our DFT code's match a calculation with all the electrons."}, "notes": ["Sites are numbered by element in the order of the structure's list, and are given only where an element's atoms differ by 0.05 e or more.", "A Bader charge is not an oxidation state: in a salt it's usually smaller, and in an alloy it also counts how the atoms share the space.", "Our own script averages the atoms' charges, and gives any maximum of the density on a bond between two like atoms of a non-metal or metalloid to those atoms.", "Electrons between the atoms, as in an electride, count as an atom's unless the density has a maximum there.", "The values leave out spin–orbit coupling.", "The remaining notes are on the crystal's structure and ground state.", "r²SCAN can give a metal moments that are too large, or that the real one lacks, and can choose the wrong order.", "r²SCAN puts the magnetic metals Cr, Fe and Co too low in energy beside many of their compounds, so this crystal's energy above the hull may be too high."], "structure": {"cell": {"a": 5.424, "c": 13.614}, "sites": [["Co", "9d", 0.5, 0, 0.5], ["Sn", "3a", 0, 0, 0], ["Sn", "3b", 0, 0, 0.5], ["Se", "6c", 0, 0, 0.2861]], "relaxed_in": "r²SCAN", "starting_structure": "a calculated one from the Alexandria database"}, "values": {"mean_charges_e": {"Co": 0.02, "Sn": 0.58, "Se": -0.62}, "charges_of_unlike_sites_e": {"Sn1": 0.61, "Sn2": 0.56}, "mean_basin_volumes_Å3": {"Co": 12.2, "Sn": 19.3, "Se": 20.3}}, "ground_state": {"method": "r²SCAN", "program": "our DFT code", "energy_above_hull_meV_per_atom": 155, "magnetic_order": "ferromagnetic"}, "run_times": {"this_property": ["Our DFT code, r²SCAN single point with Bader charges (7 atoms, 1,024 k-points, spin-polarised): 17 s on 16 vCPUs (AMD EPYC)."]}}